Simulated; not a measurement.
{"material": "amorphous Fe₅₁Ni₃₄B₁₅", "nominal_atomic_percent": {"B": 15.0, "Fe": 51.0, "Ni": 34.0}, "how_its_cells_were_made": "The learned potential PET-OMat-S 1.0 cooled 4 melts of about 100 atoms (starting temperature 2600 to 3000 K) at 71 to 82 K/ps, with its pressure corrected to DFT's, to 45% of their starting temperature, and then to 300 K in a few ps. VASP, in r²SCAN at one k-point, with collinear spin from a ferromagnetic start, then relaxed each glass's atoms and volume at 0 K. So fast a quench leaves more disorder than a real glass has, and the composition may really crystallise or unmix.", "cell": "Number 1 of 4. One cell's values scatter about the glass's.", "atoms_in_the_cell": {"B": 14, "Fe": 49, "Ni": 33}, "structure": {"method": "A learned potential's quench, relaxed in r²SCAN by VASP.", "cubic_cell_side_angstrom": 10.056, "positions_angstrom": {"B": [[9.37, 0.89, 5.88], [10.02, 6.64, 2.73], [9.04, 7.82, 5.59], [7.02, 7.61, 2.66], [2.14, 8.72, 6.5], [4.84, 5.5, 0.17], [1.88, 3.02, 3.4], [8.07, 1.76, 5.05], [4.92, 8.0, 8.12], [0.1, 8.7, 0.19], [6.19, 6.15, 3.26], [2.85, 9.02, 2.15], [9.19, 1.94, 0.62], [4.61, 2.09, 5.3]], "Fe": [[7.66, 1.04, 7.38], [9.69, 4.98, 7.73], [8.47, 3.98, 1.31], [8.86, 8.18, 3.53], [5.58, 6.48, 6.69], [6.51, 6.13, 1.23], [1.33, 0.77, 6.73], [4.5, 4.99, 8.28], [0.61, 9.32, 5.0], [4.6, 6.49, 4.49], [4.34, 5.6, 2.26], [8.26, 8.9, 9.08], [6.26, 3.85, 2.71], [7.23, 1.38, 9.85], [5.84, 9.76, 8.82], [6.49, 8.74, 0.79], [2.8, 6.42, 5.99], [0.99, 0.53, 0.92], [2.98, 3.41, 9.34], [2.55, 2.84, 5.4], [0.7, 8.64, 2.37], [4.54, 3.63, 1.04], [8.55, 3.13, 8.84], [7.1, 4.71, 7.4], [0.38, 6.89, 9.19], [6.43, 4.14, 9.84], [4.51, 4.28, 5.89], [0.39, 2.26, 4.77], [8.7, 7.4, 1.13], [9.73, 1.02, 8.8], [5.53, 1.44, 1.69], [6.49, 6.89, 9.01], [1.83, 0.75, 3.4], [2.69, 4.97, 4.05], [0.34, 5.52, 1.1], [2.03, 5.14, 7.94], [3.52, 9.82, 8.11], [2.85, 7.41, 8.2], [8.76, 9.95, 1.13], [2.8, 8.38, 4.23], [2.66, 5.79, 0.13], [6.72, 8.62, 6.97], [0.6, 3.42, 9.98], [8.91, 5.55, 5.34], [9.29, 0.59, 3.43], [4.42, 7.51, 0.06], [5.47, 9.08, 4.59], [2.3, 6.81, 2.39], [1.12, 2.92, 7.58]], "Ni": [[4.81, 8.03, 2.49], [6.01, 2.65, 8.07], [0.35, 4.64, 3.38], [3.28, 0.43, 5.46], [0.81, 6.86, 4.46], [3.72, 2.22, 7.32], [1.0, 4.66, 5.77], [8.2, 5.74, 2.99], [4.59, 1.69, 9.61], [0.28, 2.51, 2.23], [7.77, 1.9, 2.17], [2.25, 4.11, 1.78], [6.97, 9.66, 2.81], [9.26, 9.28, 6.99], [2.17, 1.27, 9.14], [6.17, 1.45, 4.06], [4.12, 0.25, 3.12], [6.59, 5.01, 4.89], [5.48, 0.64, 6.47], [8.39, 5.58, 9.55], [8.32, 6.91, 7.32], [7.76, 9.8, 5.15], [0.65, 7.28, 6.82], [2.9, 1.83, 1.43], [8.93, 3.09, 6.41], [6.53, 2.86, 5.83], [4.18, 8.4, 6.32], [1.11, 9.12, 8.43], [4.02, 2.79, 3.44], [4.04, 9.78, 0.71], [7.1, 7.32, 4.87], [2.11, 8.29, 0.38], [8.32, 3.43, 3.99]]}}, "density": {"method": "The volume that VASP's r²SCAN gave after the learned potential's quench.", "known_error": "Against 31 measured amorphous metals it was 3% high on average, and its root-mean-square error in a change was 9%.", "g_per_cm3": 7.88}}